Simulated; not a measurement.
{"formula": "Cu3Ag", "space_group": "P4/mmm", "property": "electron–phonon coupling and superconductivity", "method": {"name": "Harmonic phonons and their coupling to the electrons by linear response in r²SCAN, without spin–orbit coupling, and then the isotropic Eliashberg equations, with an assumed μ* of 0.13, the conventional value (arXiv:cond-mat/9604124), which we take at the phonons' root mean square energy", "program": "dft", "known_error": "In our tests on 39 superconductors it gave 0.3 to 5.5 times the measured transition temperature, and typically 1.3 times, on 20 its λ was typically 1.5 times the value inferred from experiment, and a few metals that hardly superconduct, or don't, got transitions of up to 12 K."}, "notes": ["The mesh of phonons stands for a supercell 13 Å wide. The electrons' smearing of 0.4 eV, with which the phonons were calculated, can hide a weak charge-density wave. For the sums over the Fermi surface, the phonons and their coupling were interpolated onto a much denser mesh.", "With an eighth of the points on the mesh for the Fermi surface, λ comes out within 1%. The full mesh's density of states is within 3% of the converged one. The phonons' own mesh wasn't refined. At q = (0, 0, 0.5), q = (0.5, 0, 0) and q = (0.5, 0.5, 0.5) in the reciprocal axes of the cell that is given, where a distortion would double the primitive cell, the phonons are merely interpolated, so an instability there could be missed.", "A transition temperature of zero means that none was found down to 0.1 K."], "caution": "The crystal's structure or ground state is in some doubt; see the notes after the results.", "values": {"electron_phonon_coupling_lambda": 0.16, "lambda_by_the_element_that_moves": {"Cu": 0.12, "Ag": 0.04}, "three_lowest_branches_share_of_lambda_percent": 44, "most_strongly_coupled_share_of_the_zone_that_gives_half_of_lambda_percent": 43, "superconducting_temperature_K": 0.0, "superconducting_temperature_at_other_mu_star_K": {"0.10": 0, "0.16": 0}, "superconducting_temperature_anisotropic_K": 0.0, "sommerfeld_coefficient_with_phonon_enhancement_mJ_per_K2_per_mol_of_formula_units": 3.0, "states_of_both_spins_at_fermi_level_per_eV_per_atom": 0.28, "plasma_energy_eV": 8.7, "root_mean_square_fermi_speed_1e6_m_per_s": 1.16, "coupling_weighted_logarithmic_mean_phonon_energy_meV": 14, "coupling_weighted_root_mean_square_phonon_energy_meV": 17, "lambda_times_mean_square_phonon_energy_meV2": 47, "phonon_energy_below_which_half_of_lambda_lies_meV": 15, "highest_phonon_energy_meV": 30}, "structure": {"cell": {"a": 2.718, "c": 7.01}, "sites": [["Cu", "1a", 0, 0, 0], ["Cu", "2h", 0.5, 0.5, 0.2245], ["Ag", "1b", 0, 0, 0.5]], "relaxed_in": "r²SCAN", "starting_structure": "a calculated one from the Open Quantum Materials Database"}, "ground_state": {"method": "r²SCAN", "program": "dft", "energy_above_hull_meV_per_atom": 80, "magnetic_order": "none"}, "notes_on_the_results": {"notes": ["The remaining notes are on the crystal's structure and ground state.", "Another structure of this formula, one from OQMD in space group P4/nmm, lies 22 meV per atom below the crystal."]}, "run_times": {"this_property": ["r²SCAN single point (4 atoms, 196 k-points): 5 s on 4 vCPUs (Intel Xeon).", "r²SCAN relaxation (4 atoms, 726 k-points, 4 steps): 11 s on 4 vCPUs (Intel Xeon).", "r²SCAN relaxation (4 atoms, 4,046 k-points, 4 steps): 7 s on 16 vCPUs (Intel Xeon).", "r²SCAN DFPT electron–phonon coupling with its ground state, Boltzmann resistivity and Eliashberg equations (4 atoms, 288 k-points, 36-point q-mesh, 7,776-point fine k- and q-mesh): 50 min on 16 vCPUs (Intel Xeon).", "Together these used 13 vCPU-hours."]}}